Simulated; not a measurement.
{"formula": "Bi2O2(SO4)", "space_group": "C2/c", "property": "point defect", "of": {"defect": "O vacancy", "site": ["O", "8f", 0.248, 0.4735, 0.622]}, "method": {"name": "DD-RSH-CAM supercell at one k-point, with the atoms held where r²SCAN left them after a search in PBEsol, and corrected for its size", "program": "VASP 6.6.1, with our DFT code for the band gap and the permittivities, and pydefect 0.10.1 for the correction", "known_error": "Seven anion vacancies' levels were 0.2 eV from measured ones on average."}, "notes": ["VASP then ran DD-RSH-CAM on seven of the defect's structures and on the perfect cell, with the atoms held. Those are the states that were stable in r²SCAN or might become so, and the hybrid hasn't tested any other charge. The valence-band top is the perfect cell's highest level, moved by r²SCAN's step from its k-point to the true top, and the gap of 4.8 eV is DD-RSH-CAM's by our DFT code. These values leave out spin–orbit coupling, which narrows the ground state's gap by 0.65 eV. DD-RSH-CAM's share of exact exchange falls from 100% at short range to 21% at long range, which is the inverse of the crystal's electronic permittivity, and is half way between at 0.4 Å.", "Only the nearest neighbours are listed, so longer bonds may be left out.", "In our tests on nine oxides of Zn, Cd or main-group metals, DD-RSH-CAM's gap was always wider than the measured one, by 0.7 eV on average. So this gap may be too wide, and levels may lie nearer one edge or both than is given.", "The remaining notes are on the crystal's structure and ground state.", "With spin–orbit coupling a gap in r²SCAN is usually too narrow, so it needn't be nearer the real one than the gap without."], "caution": "Some of these results are doubtful; see the notes after them.", "values": {"host_band_gap_eV": 4.8, "stable_charges": [2, 0], "further_charges_may_be_stable": true, "transition_levels": [{"charges": "+2/0", "above_valence_band_eV": 3.06, "below_conduction_band_eV": 1.74}]}, "structure": {"cell": {"a": 14.227, "b": 4.229, "c": 8.191, "beta": 106.66}, "sites": [["Bi", "8f", 0.1678, -0.0115, 0.0833], ["S", "4e", 0, 0.4499, 0.25], ["O", "8f", 0.0084, 0.246, 0.4006], ["O", "8f", 0.09, 0.3561, 0.7826], ["O", "8f", 0.248, 0.4735, 0.622]], "relaxed_in": "r²SCAN", "starting_structure": "a calculated one from the Open Quantum Materials Database"}, "ground_state": {"method": "r²SCAN", "program": "our DFT code", "energy_above_hull_meV_per_atom": 0, "magnetic_order": "none"}, "notes_on_the_results": {"notes": ["Charges from +2 to −4 were calculated, in a supercell of 90 atoms whose images lie 9.5 Å apart. There, at one mean-value k-point, away from Γ, VASP relaxed 21 defect structures with PBEsol, and then, with r²SCAN, the best at each charge that the defect held. A relaxation stops, often at its first step in the second functional, once it is predicted to gain under 4 meV more in the first or 8 meV in the second, and that gain is counted. One that runs out of steps may have up to 50 meV left. The size correction (after Kumagai and Oba) uses a static permittivity of 23 to 59 by axis. Of three sites it is on the one that is lowest at a charge of +2, by 0.81 and 2.05 eV in PBEsol. Its other charges were started only there, and on another site its levels may differ.", "The study in r²SCAN has these doubts. A charge more negative than −2 would be unusual for this defect, and isn't counted. A separate search, for the crystal's neutral vacancies, which our DFT code relaxed from a learned potential's guesses, found this defect lower, with a formation energy at the valence-band top of 0.64 eV at a charge of 0, though perhaps on another site. So a stable charge or a level may be missing or wrong here. Whether a charge more negative than 0 is stable isn't known, since that turns on an energy that this method can't give. The hybrid ran only on its structures, so a level beside a charge of −4 isn't settled here either.", "As the Fermi level rises through the gap, the defect's charge seems to go from +2 to 0, then −4. (+2/0) lies 3.06 eV above the valence-band top and 1.74 eV below the conduction-band bottom. It takes more than one electron at once (negative U), and there the charge +1 lies 0.22 eV higher. (0/−4) isn't settled, and came out 3.47 eV above the valence-band top and 1.33 eV below the conduction-band bottom. It takes more than one electron at once (negative U), and there the charge −1 lies 0.38 eV higher, −2 lies 0.25 eV higher and −3 lies 0.25 eV higher.", "Counting from the valence-band top, the study from r²SCAN's energies, in HSE06's gap of 4.0 eV, has (+2/0) at 2.47 eV; (0/−4) at 3.23 eV. That puts (+2/0) 1.57 eV and (0/−4) 0.80 eV below HSE06's conduction-band bottom. Not all of that study's levels are settled.", "At a charge of +2, its 4 nearest Bi (at first 2.24 to 2.52 Å away) move about 0.25 Å outwards. At a charge of 0, its 4 nearest Bi (at first 2.24 to 2.52 Å away) move by up to 0.1 Å outwards and 0.2 Å inwards. At a charge of −4, one Bi atom nearby moves 1.3 Å towards the site, and then has 6 O at 2.85 to 3.44 Å and 3 Bi at 2.92 to 2.97 Å.", "At a charge of −4 the defect has more electrons than its kind usually holds. The extra electrons may be trapped on the host's atoms beside it, and no run shows whether they would be lower if trapped far away.", "The remaining notes are on the crystal's structure and ground state.", "Without spin–orbit coupling, a wide gap in r²SCAN of an oxide of Bi is typically within about 10% of the measured edge of absorption."]}, "run_times": {"this_property": ["Our DFT code, r²SCAN DFPT permittivity and Born charges with their ground state (18 atoms, 36 k-points, further k-points of its own for the field's response): 16 s on 16 vCPUs (AMD EPYC).", "Our DFT code, RPA@r²SCAN dielectric matrix at one q-point with its ground state (18 atoms, 3 k-points, 985 empty bands, 150 eV screening cutoff): 20 s on 16 vCPUs (AMD EPYC).", "Our DFT code, DD-RSH-CAM single point (18 atoms, 25 k-points): 46 s on 16 vCPUs (AMD EPYC).", "Our DFT code, DD-RSH-CAM's screened stand-in single point with band energies (18 atoms, 25 k-points, bands at 5 k-points): 92 s on 16 vCPUs (AMD EPYC).", "Our DFT code, r²SCAN single point (18 atoms, 36 k-points): 14 s on 4 vCPUs (Intel Xeon Platinum 8259CL).", "Our DFT code, HSE06 single point with band energies (18 atoms, 25 k-points, bands at 5 k-points): 57 s on 16 vCPUs (AMD EPYC).", "Our DFT code, r²SCAN single point with band energies (18 atoms, 80 k-points, bands at 4 k-points): 14 s on 4 vCPUs (AMD EPYC).", "Our DFT code, r²SCAN DFPT Γ-point phonons, permittivity and Born charges with their ground state (18 atoms, 36 k-points, further k-points of its own for the field's response): 30 s on 16 vCPUs (AMD EPYC).", "Our DFT code, r²SCAN DFPT Γ-point phonons with their ground state (18 atoms, 144 k-points): 60 s on 16 vCPUs (AMD EPYC).", "pydefect, finite-size charge corrections, 30 runs: 2 to 5 s each on 4 vCPUs, summing to 1.8 min.", "Its runs, timed or not, include those on the perfect crystal, and the semilocal search for the defect's structures."]}}